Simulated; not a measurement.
{"material": "amorphous Ge₄₄As₆Te₅₀", "nominal_atomic_percent": {"As": 6.0, "Ge": 44.0, "Te": 50.0}, "how_its_cells_were_made": "A learned potential (a NEP) cooled 6 melts of about 100 atoms (starting temperature 1200 K) at 0.7 K/ps, under 0.3 GPa, and another, PET-MAD, annealed them. VASP, in r²SCAN+rVV10 without spin, then relaxed each glass's atoms and volume at 0 K. The melts were cooled under a load, which was chosen to bring six trial glasses near their measured densities. So fast a quench leaves more disorder than a real glass has, and the composition may really crystallise or unmix.", "cell": "Number 4 of 6. One cell's values scatter about the glass's.", "atoms_in_the_cell": {"As": 6, "Ge": 44, "Te": 50}, "structure": {"method": "A learned potential's quench, last relaxed in r²SCAN+rVV10 by our DFT code.", "cubic_cell_side_angstrom": 14.352, "positions_angstrom": {"As": [[6.04, 2.55, 9.08], [14.06, 5.43, 8.76], [4.57, 8.23, 6.24], [2.47, 1.94, 9.19], [13.26, 2.08, 10.43], [12.39, 1.4, 4.01]], "Ge": [[12.43, 6.26, 5.34], [3.05, 12.26, 7.45], [13.08, 9.71, 6.03], [11.07, 2.2, 6.11], [2.83, 13.6, 3.53], [8.15, 10.58, 0.97], [5.16, 1.76, 3.24], [0.65, 2.08, 2.76], [13.7, 12.11, 5.66], [6.61, 9.25, 5.28], [4.37, 6.48, 0.08], [9.6, 12.51, 4.86], [0.11, 1.27, 8.23], [4.34, 1.6, 7.58], [6.07, 0.53, 10.56], [6.45, 11.78, 8.41], [12.64, 8.82, 11.95], [11.66, 7.61, 1.56], [13.55, 4.47, 11.07], [8.31, 7.84, 13.08], [10.83, 1.24, 10.67], [3.96, 2.78, 5.39], [12.2, 12.97, 9.84], [4.68, 10.19, 13.37], [2.33, 14.2, 10.46], [13.84, 1.07, 12.56], [8.3, 4.9, 10.46], [7.8, 12.07, 3.05], [0.89, 7.85, 3.47], [3.92, 3.59, 10.91], [1.6, 10.65, 11.18], [5.22, 7.28, 10.98], [11.56, 5.01, 13.02], [8.11, 1.55, 8.11], [5.57, 6.41, 7.61], [11.11, 1.58, 0.01], [12.69, 9.15, 8.43], [3.81, 5.76, 3.52], [6.25, 5.48, 3.89], [11.41, 4.14, 2.47], [5.48, 13.25, 13.94], [12.92, 13.37, 3.67], [1.09, 9.39, 0.38], [2.7, 4.97, 1.44]], "Te": [[9.55, 2.77, 12.63], [7.17, 14.15, 1.56], [3.38, 8.27, 2.79], [4.21, 9.87, 8.27], [6.89, 3.63, 2.22], [1.67, 4.35, 12.25], [7.55, 9.97, 11.35], [1.94, 11.52, 5.1], [1.76, 1.12, 5.19], [5.25, 13.61, 6.51], [11.78, 6.6, 8.03], [9.96, 3.34, 8.7], [0.38, 8.44, 10.04], [8.32, 10.47, 6.85], [0.57, 12.43, 9.34], [11.06, 12.14, 2.42], [3.16, 2.33, 1.41], [1.79, 14.28, 12.95], [5.89, 1.41, 12.95], [2.97, 11.25, 0.8], [10.3, 9.41, 14.24], [0.18, 5.42, 2.64], [6.24, 8.73, 0.77], [7.94, 7.5, 3.78], [13.43, 2.9, 0.11], [13.45, 6.98, 13.85], [10.23, 1.59, 2.53], [0.78, 8.04, 6.07], [7.96, 12.18, 13.15], [0.53, 13.72, 1.97], [10.93, 10.52, 9.77], [8.34, 13.79, 9.7], [6.67, 4.47, 6.28], [3.05, 8.09, 12.71], [13.82, 9.81, 2.53], [8.5, 1.0, 5.57], [2.67, 5.07, 5.75], [6.0, 5.25, 12.62], [7.62, 7.19, 9.05], [3.56, 5.8, 9.23], [5.51, 11.11, 3.81], [14.01, 10.94, 13.05], [11.0, 8.57, 4.95], [4.46, 12.7, 10.68], [9.77, 5.61, 0.94], [10.23, 4.6, 4.87], [10.23, 6.64, 11.29], [11.76, 13.78, 13.02], [13.8, 3.52, 6.93], [12.08, 13.64, 7.24]]}}, "density": {"method": "The volume that VASP's r²SCAN+rVV10 gave after the learned potential's quench.", "known_error": "It was about 4% under the measured density in 32 chalcogenide glasses and films.", "g_per_cm3": 5.63}, "thermal_conductivity": {"method": "Calculated by the harmonic theory of Allen and Feldman, in r²SCAN+rVV10 without spin, by our plane-wave PAW DFT code. That relaxed the cell's atoms again at its volume, to 0.003 eV/Å, and found its force constants by perturbation theory, at 300 eV and Γ. They were interpolated to 4×4×4 wavevectors. The long-ranged forces of the Born charges are left out in this cell, where the filled and empty levels at that k-point, which may be a defect's, lie within 0.5 eV, and the levels there are smeared by 0.05 eV. A mode's diffusivity sums its couplings to the others by the heat flux, and we gave that sum's delta function a Gaussian's standard deviation of 0.32 meV, which is four spacings of the lower half of the modes. The modes have Bose–Einstein statistics, and the structure is frozen at every temperature. Anharmonicity, the long free paths of sound waves, any electrons' heat and a film's interfaces are left out.", "known_error": "It usually reads low, and it failed its check on changes. For about 35 chalcogenide glasses and films at room temperature, it gave a median of about 0.75 of the measured value, and 0.6 to 1.15 for eight in ten. Most bulk selenides read about 0.7, as did Ge₂Sb₂Te₅, the best-measured film, while one laboratory's films and two Te-rich glasses mostly read high. It followed the changes among bulk Ge–Ga–Se glasses, but among like tellurides it did worse than assuming none. Other temperatures are unchecked, and many such glasses soften or crystallise below 600 K.", "at_300_k_w_per_m_k": 0.171, "along_x_y_and_z_at_300_k_w_per_m_k": [0.166, 0.173, 0.176], "by_temperature_w_per_m_k": {"100 K": 0.159, "150 K": 0.166, "200 K": 0.169, "250 K": 0.17, "300 K": 0.171, "400 K": 0.172, "500 K": 0.172, "600 K": 0.173}}, "run_times": ["r²SCAN+rVV10 relaxation, perturbation theory and Allen–Feldman sums in our DFT code (100 atoms): 928 s on 16 vCPUs (AMD EPYC)."]}